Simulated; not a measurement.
{"fragment": "IrF5", "formula": "IrF5", "face": "IrAl(110)", "about": "Part of a network of reactions for the thermal atomic layer deposition of IrAl on itself. The slab was cut from the crystal at rev-vdW-DF2's lattice (a = 3.006 Å), and is 6.5 Å thick, with its lowest 50% of atoms held and Al and Ir outermost. In rev-vdW-DF2 it had the lowest surface energy, by only 1 to 3%, of 8 endings of 5 low-index faces that aren't polar, each in its smallest cell, at chemical potentials midway between those of the film's equilibria with its two neighbouring solids. In rev-vdW-DF2's tests of this slab with Cl, CO and an adatom, a finer k-mesh than the energies' moved an energy of adsorption by up to 0.04 eV (2.2%), a wider cell (where the site was the same) by 0.02 eV (1.0%), and more held layers by 0.08 eV (4.1%), where the percentages are of those energies' mean size.", "method": "Plane-wave PAW DFT. rev-vdW-DF2 made the structures and vibrations, from starts that learned potentials proposed, and r²SCAN+rVV10, optB88-vdW and RPBE are single points on those structures. optB88-vdW is close kin to rev-vdW-DF2, so their agreement shows little, and RPBE has no dispersion, so it binds large fragments too weakly. A star marks what is adsorbed. Each fragment is alone in its cell on a clean face, where a film that grows is crowded and rough. Energies are electronic, with no zero-point energy unless they say so. The slab is Al32Ir32, with its lowest 32 atoms held, in a cell of 1.02 nm² by 22.5 Å, with a dipole correction. Its k-mesh is 2×2 shifted for structures and 3×3 for energies, which are extrapolated from a Gaussian smearing of 0.2 eV. Each energy had a search for lower electronic states. rev-vdW-DF2's also tested for a magnet, and the other methods have spin only where it found one. Free molecules and solids were relaxed in rev-vdW-DF2 too, in cells and meshes of their own, and each method has one cutoff for them and the slab. Atoms count as bonded within 1.22 times the sum of their covalent radii plus 0.1 Å, and hollows of different stacking aren't told apart. Wavenumbers are with the slab held still, so by the reduced mass the stretch of a bond to one of its atoms is too low, by up to about half where that atom is much the lighter.", "search": "The learned potential PET-MAD relaxed 112 starts, which were made by docking it at random sites. It then tried 96 changes to the lowest. Another learned potential relaxed 144 more starts. DFT relaxed 2 of the proposed structures.", "known_errors": ["Against 9 binding energies of H, O and small molecules on Ru, Rh and Ir, derived from measurements, the mean absolute error was 0.33 eV (29% of the mean size) in rev-vdW-DF2, 0.49 (43%) in r²SCAN+rVV10, 0.33 (29%) in optB88-vdW and 0.29 (25%) in RPBE. In rev-vdW-DF2, all of them were too strong. RPBE's error is mostly that of NH₃ and two alkanes, which it binds too weakly or not at all. In rev-vdW-DF2, 7 differences between them of over 0.2 eV (0.61 on average) were 25% off, and 100% had the right sign. So rev-vdW-DF2 missed our pass mark (0.2 eV and 25%, with differences under 50% off and 85% right in sign). Trends between faces are barely tested. No measured case had a halogen, a precursor or a large ligand, or was on Mo or a compound.", "In all 26 whole reactions that were checked against tabulated enthalpies (of metal halides, carbonyls and RuO₄), all four methods put the way from the gaseous precursor to the film too far uphill, by a mean 1.6 to 1.9 eV a molecule (47% to 57% of the mean size). Their spread doesn't show this error, and how it's shared among the steps is unknown.", "A random 75 early fragments were searched again, about three times as hard and from another seed. In rev-vdW-DF2 that found a state over 0.1 eV lower (3% of a mean formation energy) in 6 of them, by at most 0.8 eV. The larger ones among them had had about 50 to 65 starts on PET-MAD, where later ones have 112."], "first_starts_that_became_something_else_on_PET-MAD": {"IrF4* + F*": 24, "IrF3* + 2 F*": 1}, "adsorption_energy_eV": {"reaction": "IrF5(g) → IrF5*", "unpaired_electrons_in_the_gas": 2, "rev-vdW-DF2": -5.98, "r²SCAN+rVV10": -6.24, "optB88-vdW": -6.32, "RPBE": -4.63, "range": "1.69 eV, 29% of their mean size (0.34 eV without RPBE)", "signs": "agree"}, "formation_energy_eV": {"reaction": "Ir(solid) + 5 HF(g) → IrF5* + 2.5 H2(g)", "rev-vdW-DF2": 0.34, "r²SCAN+rVV10": 0.09, "optB88-vdW": -0.37, "RPBE": 1.48, "range": "1.85 eV, 325% of their mean size (0.71 eV without RPBE)", "signs": "differ"}, "desorption": {"about": "Whole, by detailed balance with an ideal gas, assuming that every collision sticks with no barrier, on 15 sites a nm². It may react sooner. The adsorbate's atoms vibrate harmonically on a rigid slab, with imaginary modes and those under 50 cm⁻¹ raised to that, which understates the entropy of what is loosely bound.", "°C": [200, 300, 400], "rev-vdW-DF2_zero_point_change_on_adsorbing_eV": 0.02, "free_energy_of_adsorption_at_10_Pa_eV": {"rev-vdW-DF2": [-4.46, -4.15, -3.84], "r²SCAN+rVV10": [-4.71, -4.4, -4.09], "optB88-vdW": [-4.79, -4.49, -4.18], "RPBE": [-3.1, -2.8, -2.49]}, "log10_rate_constant_per_s": {"rev-vdW-DF2": [-43.8, -32.8, -25.2], "r²SCAN+rVV10": [-46.5, -35.0, -27.1], "optB88-vdW": [-47.4, -35.8, -27.7], "RPBE": [-29.4, -20.9, -15.1], "range": [18.0, 14.9, 12.6], "range_without_RPBE": [3.6, 3.0, 2.5]}}, "in_rev-vdW-DF2": {"bonded": "Ir to 1 Ir; F to 1 Al (×4)", "bonds_to_the_slab_Å": {"Ir1–Ir(s)": [2.52], "F3–Al(s)": [1.85], "F4–Al(s)": [1.85], "F5–Al(s)": [1.85], "F6–Al(s)": [1.85]}, "own_bonds_Å": {"Ir1–F2": 1.97, "Ir1–F3": 2.06, "Ir1–F4": 2.06, "Ir1–F5": 2.06, "Ir1–F6": 2.06}, "bader_charge_e": -2.15, "bader_charges_e": {"Ir1": 1.41, "F2": -0.56, "F3": -0.75, "F4": -0.75, "F5": -0.75, "F6": -0.75}, "work_function_eV": {"clean": 5.22, "with_it": 6.64}, "d_band_centre_of_the_bonded_atoms_when_clean_eV": -1.69, "largest_move_of_a_slab_atom_Å": 0.35, "wavenumbers_cm-1": "61 75 95 101 123 158 175 197 236 345 348 384 390 406 407 420 422 538", "structure_Å": "Ir1 0.00 0.00 2.13; F2 0.00 0.00 4.10; F3 -0.49 2.00 2.12; F4 -2.05 -0.21 2.12; F5 0.49 -2.00 2.11; F6 2.05 0.20 2.11; Ir(s) 0.00 0.00 -0.39; Al(s) -0.84 2.45 0.35; Al(s) -2.59 -0.02 0.35; Al(s) 0.84 -2.46 0.35; Al(s) 2.59 0.03 0.35"}, "doubts": ["Some of these results are doubtful; see the notes after them."], "notes_on_the_results": {"doubts": ["In DFT 1 of its 2 starts didn't stay whole, and the lowest of those became IrF4* + F*, so this minimum may be a high and short-lived one, whose energy is no guide to how strongly the face binds it."]}, "run_times": ["a search for a fragment's poses with the learned potential PET-MAD (70 atoms): 425 s on 16 vCPUs (Intel Xeon).", "relaxations with a learned potential, and not DFT (70 atoms): 21 s on one shared H100.", "rev-vdW-DF2 relaxation of a slab, 3 runs (64 to 70 atoms): 18 to 273 s each on 16 vCPUs (AMD EPYC, Intel Xeon).", "rev-vdW-DF2 single point on a slab, with a search for lower electronic states, 3 runs (64 to 70 atoms): 18 to 421 s each on 16 vCPUs (AMD EPYC, Intel Xeon).", "r²SCAN+rVV10 single point on a slab, with a search for lower electronic states, 2 runs (64 to 70 atoms): 67 to 89 s each on 16 vCPUs (AMD EPYC).", "optB88-vdW single point on a slab, with a search for lower electronic states, 2 runs (64 to 70 atoms): 24 to 34 s each on 16 vCPUs (AMD EPYC).", "RPBE single point on a slab, with a search for lower electronic states, 2 runs (64 to 70 atoms): 18 to 52 s each on 16 vCPUs (AMD EPYC, Intel Xeon).", "rev-vdW-DF2 force constants of an adsorbate by finite differences in the DFT code (70 atoms): 400 s on 16 vCPUs (Intel Xeon)."]}